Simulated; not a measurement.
{"formula": "La2RuPN", "space_group": "P4/nmm", "property": "plasma frequency and Fermi velocity", "method": {"name": "r²SCAN", "program": "The DFT code and BoltzTraP2 26.3.1", "known_error": "In our tests on 28 metals, its plasma frequencies missed the measured ones by 13% in the median and were mostly too high, most of all in the magnets Fe and FeSn, at 1.7 and 2.6 times the measured."}, "notes": ["BoltzTraP2 interpolated the bands from 112 irreducible k-points. The sums over the Fermi surface are at 300 K, without spin–orbit coupling. The plasma frequency is Drude's, unscreened. All electrons are taken to have one mean free path λ, which isn't calculated. Correlations that make electrons heavier are left out."], "values": {"plasma_frequency_eV": 2.42, "rms_fermi_velocity_1e5_m_per_s": 2.73, "resistivity_times_mean_free_path_1e-16_ohm_m2": 24.9, "lowest_plasma_frequency_eV": 2.38, "highest_plasma_frequency_eV": 2.48, "resistivity_times_mean_free_path_along_best_axis_1e-16_ohm_m2": 22.9, "resistivity_times_mean_free_path_along_worst_axis_1e-16_ohm_m2": 26.0}, "structure": {"origin_choice": 2, "cell": {"a": 3.98, "c": 12.577}, "sites": [["La", "2c", 0.25, 0.25, 0.1978], ["La", "2c", 0.25, 0.25, 0.5923], ["Ru", "2a", 0.75, 0.25, 0], ["P", "2c", 0.25, 0.25, 0.9016], ["N", "2c", 0.25, 0.25, 0.4068]], "relaxed_in": "r²SCAN", "starting_structure": "a calculated one from the Alexandria database"}, "ground_state": {"method": "r²SCAN", "program": "dft", "energy_above_hull_meV_per_atom": 108, "magnetic_order": "none"}, "notes_on_the_results": {"notes": ["The plasma frequency is 2.38 eV in the ab plane and 2.48 along c, with a root mean square of 2.42. On their own k-mesh, these sums have 0.60 states per eV and atom at the Fermi level.", "The resistivity times λ is 26.0 × 10⁻¹⁶ Ω m² in the ab plane and 22.9 along c, with a harmonic mean of 24.9."]}, "run_times": {"this_property": ["r²SCAN single point with band energies (10 atoms, 256 k-points, bands at 50 k-points): 11 s on 4 vCPUs (AMD EPYC).", "r²SCAN single point with band energies, 2 runs (10 atoms, 256 k-points): 7 s (bands at 112 k-points) and 12 s (bands at 320 k-points) on 16 vCPUs (AMD EPYC).", "BoltzTraP2, band interpolation and Boltzmann transport, 2 runs (10 atoms, 6 bands): 2 s (50 irreducible k-points) and 2 s (112 irreducible k-points) on 4 vCPUs (Intel Xeon).", "Together these used 6.1 vCPU-minutes."]}}